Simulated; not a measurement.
{"formula": "Ca3Al3N5", "space_group": "P-1", "property": "infrared spectrum", "method": {"name": "r²SCAN, from the harmonic vibrations at Γ and the Born charges", "program": "dft", "known_error": "In our tests of r²SCAN on 200 measured infrared and Raman lines of 41 crystals, half of the frequencies were within 1.6% and nine in ten within 7%, soft ones worst, but no intensity was compared with a measurement."}, "notes": ["By symmetry, the optical modes are 33Ag, seen in Raman spectra alone; and 30Au, seen in infrared spectra alone.", "Only a few kinds of bond are examined in naming a mode's motion, so it may also stretch others.", "The lines are at their harmonic, transverse frequencies. Stability away from Γ wasn't calculated. Intensities are areas, averaged over directions and for a mole of the formula as it's written. A relative one has the largest as 100, and is null where symmetry forbids the line. Only the main shares of the kinetic energy are given.", "The remaining notes are on the crystal's structure and ground state.", "The gap in r²SCAN is typically 20 to 30% too narrow, by our tests."], "values": {"infrared_active_lines": 30, "strongest_line_cm-1": 601, "its_intensity_km_per_mol": 2195, "total_intensity_km_per_mol": 11254, "highest_polar_longitudinal_frequency_cm-1": 873, "lines": [{"frequency_cm-1": 89, "symmetry": "Au", "relative_intensity": 9, "raman_active": false, "kinetic_energy": "Ca 75%"}, {"frequency_cm-1": 113, "symmetry": "Ag", "relative_intensity": null, "raman_active": true, "kinetic_energy": "Ca 94%"}, {"frequency_cm-1": 137, "symmetry": "Au", "relative_intensity": 9, "raman_active": false, "kinetic_energy": "Ca 74%, N 19%"}, {"frequency_cm-1": 147, "symmetry": "Ag", "relative_intensity": null, "raman_active": true, "kinetic_energy": "Ca 69%, N 21%"}, {"frequency_cm-1": 156, "symmetry": "Au", "relative_intensity": 3, "raman_active": false, "kinetic_energy": "Ca 58%, N 26%, Al 16%"}, {"frequency_cm-1": 158, "symmetry": "Ag", "relative_intensity": null, "raman_active": true, "kinetic_energy": "Ca 88%"}, {"frequency_cm-1": 179, "symmetry": "Ag", "relative_intensity": null, "raman_active": true, "kinetic_energy": "Ca 68%, N 19%"}, {"frequency_cm-1": 184, "symmetry": "Au", "relative_intensity": 9, "raman_active": false, "kinetic_energy": "Ca 77%"}, {"frequency_cm-1": 188, "symmetry": "Ag", "relative_intensity": null, "raman_active": true, "kinetic_energy": "Ca 61%, N 20%, Al 19%"}, {"frequency_cm-1": 199, "symmetry": "Au", "relative_intensity": 3, "raman_active": false, "kinetic_energy": "Ca 82%"}, {"frequency_cm-1": 203, "symmetry": "Au", "relative_intensity": 8, "raman_active": false, "kinetic_energy": "Ca 71%, Al 16%"}, {"frequency_cm-1": 205, "symmetry": "Ag", "relative_intensity": null, "raman_active": true, "kinetic_energy": "Ca 80%"}, {"frequency_cm-1": 210, "symmetry": "Ag", "relative_intensity": null, "raman_active": true, "kinetic_energy": "Ca 52%, N 34%"}, {"frequency_cm-1": 225, "symmetry": "Ag", "relative_intensity": null, "raman_active": true, "kinetic_energy": "Ca 52%, N 31%, Al 18%"}, {"frequency_cm-1": 225, "symmetry": "Au", "relative_intensity": 23, "raman_active": false, "kinetic_energy": "Ca 46%, N 34%, Al 20%"}, {"frequency_cm-1": 238, "symmetry": "Au", "relative_intensity": 9, "raman_active": false, "kinetic_energy": "Ca 61%, N 23%, Al 15%"}, {"frequency_cm-1": 245, "symmetry": "Ag", "relative_intensity": null, "raman_active": true, "kinetic_energy": "Ca 84%"}, {"frequency_cm-1": 253, "symmetry": "Au", "relative_intensity": 11, "raman_active": false, "kinetic_energy": "Ca 82%"}, {"frequency_cm-1": 256, "symmetry": "Ag", "relative_intensity": null, "raman_active": true, "kinetic_energy": "Ca 51%, Al 29%, N 19%"}, {"frequency_cm-1": 276, "symmetry": "Ag", "relative_intensity": null, "raman_active": true, "kinetic_energy": "Ca 69%, N 17%"}, {"frequency_cm-1": 290, "symmetry": "Au", "relative_intensity": 8, "raman_active": false, "kinetic_energy": "N 42%, Ca 40%, Al 18%"}, {"frequency_cm-1": 299, "symmetry": "Ag", "relative_intensity": null, "raman_active": true, "kinetic_energy": "N 36%, Ca 34%, Al 30%"}, {"frequency_cm-1": 309, "symmetry": "Ag", "relative_intensity": null, "raman_active": true, "kinetic_energy": "N 43%, Al 37%, Ca 21%"}, {"frequency_cm-1": 316, "symmetry": "Ag", "relative_intensity": null, "raman_active": true, "kinetic_energy": "N 50%, Al 29%, Ca 21%"}, {"frequency_cm-1": 325, "symmetry": "Au", "relative_intensity": 14, "raman_active": false, "kinetic_energy": "N 42%, Al 30%, Ca 28%"}, {"frequency_cm-1": 332, "symmetry": "Ag", "relative_intensity": null, "raman_active": true, "kinetic_energy": "N 59%, Al 34%"}, {"frequency_cm-1": 339, "symmetry": "Au", "relative_intensity": 7, "raman_active": false, "kinetic_energy": "N 54%, Al 27%, Ca 19%"}, {"frequency_cm-1": 351, "symmetry": "Au", "relative_intensity": 3, "raman_active": false, "kinetic_energy": "Al 50%, N 40%"}, {"frequency_cm-1": 357, "symmetry": "Ag", "relative_intensity": null, "raman_active": true, "kinetic_energy": "Al 59%, N 33%"}, {"frequency_cm-1": 370, "symmetry": "Au", "relative_intensity": 2, "raman_active": false, "kinetic_energy": "N 63%, Al 30%"}, {"frequency_cm-1": 388, "symmetry": "Ag", "relative_intensity": null, "raman_active": true, "kinetic_energy": "Al 47%, N 46%"}, {"frequency_cm-1": 392, "symmetry": "Ag", "relative_intensity": null, "raman_active": true, "kinetic_energy": "N 68%, Al 28%"}, {"frequency_cm-1": 395, "symmetry": "Au", "relative_intensity": 11, "raman_active": false, "kinetic_energy": "Al 45%, N 44%"}, {"frequency_cm-1": 413, "symmetry": "Au", "relative_intensity": 1, "raman_active": false, "kinetic_energy": "N 58%, Al 38%"}, {"frequency_cm-1": 416, "symmetry": "Ag", "relative_intensity": null, "raman_active": true, "kinetic_energy": "Al 56%, N 37%"}, {"frequency_cm-1": 430, "symmetry": "Au", "relative_intensity": 25, "raman_active": false, "kinetic_energy": "Al 50%, N 46%"}, {"frequency_cm-1": 434, "symmetry": "Ag", "relative_intensity": null, "raman_active": true, "kinetic_energy": "Al 46%, N 45%"}, {"frequency_cm-1": 462, "symmetry": "Au", "relative_intensity": 17, "raman_active": false, "kinetic_energy": "N 67%, Al 28%"}, {"frequency_cm-1": 478, "symmetry": "Ag", "relative_intensity": null, "raman_active": true, "kinetic_energy": "N 59%, Al 39%"}, {"frequency_cm-1": 478, "symmetry": "Au", "relative_intensity": 2, "raman_active": false, "kinetic_energy": "Al 53%, N 44%"}, {"frequency_cm-1": 506, "symmetry": "Ag", "relative_intensity": null, "raman_active": true, "kinetic_energy": "Al 57%, N 39%"}, {"frequency_cm-1": 534, "symmetry": "Ag", "relative_intensity": null, "raman_active": true, "kinetic_energy": "N 53%, Al 45%", "motion": "stretches Al–N"}, {"frequency_cm-1": 544, "symmetry": "Au", "relative_intensity": 15, "raman_active": false, "kinetic_energy": "Al 57%, N 41%", "motion": "stretches Al–N"}, {"frequency_cm-1": 550, "symmetry": "Ag", "relative_intensity": null, "raman_active": true, "kinetic_energy": "N 68%, Al 31%", "motion": "stretches Al–N"}, {"frequency_cm-1": 553, "symmetry": "Au", "relative_intensity": 11, "raman_active": false, "kinetic_energy": "N 74%, Al 25%", "motion": "stretches Al–N"}, {"frequency_cm-1": 557, "symmetry": "Au", "relative_intensity": 6, "raman_active": false, "kinetic_energy": "N 73%, Al 26%", "motion": "stretches Al–N"}, {"frequency_cm-1": 563, "symmetry": "Ag", "relative_intensity": null, "raman_active": true, "kinetic_energy": "N 86%", "motion": "stretches Al–N"}, {"frequency_cm-1": 581, "symmetry": "Ag", "relative_intensity": null, "raman_active": true, "kinetic_energy": "N 77%, Al 22%", "motion": "stretches Al–N"}, {"frequency_cm-1": 601, "symmetry": "Au", "relative_intensity": 100, "raman_active": false, "kinetic_energy": "N 54%, Al 46%", "motion": "stretches Al–N"}, {"frequency_cm-1": 619, "symmetry": "Au", "relative_intensity": 21, "raman_active": false, "kinetic_energy": "N 81%, Al 18%", "motion": "stretches Al–N"}, {"frequency_cm-1": 620, "symmetry": "Ag", "relative_intensity": null, "raman_active": true, "kinetic_energy": "N 56%, Al 43%", "motion": "stretches Al–N"}, {"frequency_cm-1": 635, "symmetry": "Au", "relative_intensity": 45, "raman_active": false, "kinetic_energy": "N 58%, Al 41%", "motion": "stretches Al–N"}, {"frequency_cm-1": 646, "symmetry": "Ag", "relative_intensity": null, "raman_active": true, "kinetic_energy": "N 58%, Al 41%", "motion": "stretches Al–N"}, {"frequency_cm-1": 657, "symmetry": "Au", "relative_intensity": 30, "raman_active": false, "kinetic_energy": "N 60%, Al 39%", "motion": "stretches Al–N"}, {"frequency_cm-1": 669, "symmetry": "Au", "relative_intensity": 16, "raman_active": false, "kinetic_energy": "N 69%, Al 30%", "motion": "stretches Al–N"}, {"frequency_cm-1": 675, "symmetry": "Ag", "relative_intensity": null, "raman_active": true, "kinetic_energy": "N 71%, Al 28%", "motion": "stretches Al–N"}, {"frequency_cm-1": 706, "symmetry": "Ag", "relative_intensity": null, "raman_active": true, "kinetic_energy": "N 60%, Al 40%", "motion": "stretches Al–N"}, {"frequency_cm-1": 716, "symmetry": "Au", "relative_intensity": 59, "raman_active": false, "kinetic_energy": "N 79%, Al 21%", "motion": "stretches Al–N"}, {"frequency_cm-1": 787, "symmetry": "Ag", "relative_intensity": null, "raman_active": true, "kinetic_energy": "N 84%, Al 16%", "motion": "stretches Al–N"}, {"frequency_cm-1": 803, "symmetry": "Ag", "relative_intensity": null, "raman_active": true, "kinetic_energy": "N 90%", "motion": "stretches Al–N"}, {"frequency_cm-1": 811, "symmetry": "Au", "relative_intensity": 17, "raman_active": false, "kinetic_energy": "N 88%", "motion": "stretches Al–N"}, {"frequency_cm-1": 826, "symmetry": "Au", "relative_intensity": 18, "raman_active": false, "kinetic_energy": "N 83%, Al 17%", "motion": "stretches Al–N"}, {"frequency_cm-1": 843, "symmetry": "Ag", "relative_intensity": null, "raman_active": true, "kinetic_energy": "N 86%", "motion": "stretches Al–N"}]}, "structure": {"cell": {"a": 5.626, "b": 6.91, "c": 8.286, "alpha": 108.28, "beta": 104.55, "gamma": 95.87}, "sites": [["Ca", "2i", 0.163, 0.1416, 0.2009], ["Ca", "2i", 0.1664, 0.3619, 0.8833], ["Ca", "2i", 0.3107, 0.9234, 0.6066], ["Al", "2i", 0.2057, 0.4532, 0.571], ["Al", "2i", 0.3746, 0.6231, 0.2898], ["Al", "2i", 0.4062, 0.8143, 0.9693], ["N", "2i", 0.113, 0.563, 0.3859], ["N", "2i", 0.2472, 0.7237, 0.1097], ["N", "2i", 0.2628, 0.022, 0.8978], ["N", "2i", 0.3365, 0.2094, 0.517], ["N", "2i", 0.4646, 0.6037, 0.7852]], "relaxed_in": "r²SCAN", "starting_structure": "a calculated one from the Materials Project"}, "ground_state": {"method": "r²SCAN", "program": "dft", "energy_above_hull_meV_per_atom": 0, "magnetic_order": "none"}, "notes_on_the_results": {"notes": ["The Born charges, as means over directions and each element's atoms, are 2.34 for Ca, 2.30 for Al and −2.79 for N. A line's dipole needn't follow from the mean Born charges, since their principal values run from 1.91 to 2.78 for Al and from −3.44 to −2.03 for N."]}, "run_times": {"this_property": ["r²SCAN DFPT Γ-point phonons, permittivity and Born charges with their ground state (22 atoms, 36 k-points, further k-points of its own for the field's response): 53 s on 16 vCPUs (AMD EPYC)."]}}